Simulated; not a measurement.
{"step": "MoCp2Cl2* + H* → MoCp2Cl* + HCl*", "covered_by": "H*, 20 in the cell, or 11.4 a nm²", "abbreviations": {"Cp": "cyclopentadienyl, C5H5"}, "face": "Mo(110)", "about": "Part of a network of reactions for the thermal atomic layer deposition of Mo on itself. The slab was cut from the crystal at rev-vdW-DF2's lattice (a = 3.149 Å), and is 6.7 Å thick, with its lowest 50% of atoms held. In rev-vdW-DF2's tests of this slab with Cl, CO and an adatom, a finer k-mesh than the energies' moved an energy of adsorption by up to 0.03 eV (1.5%), a wider cell (where the site was the same) by 0.02 eV (0.8%), and more held layers by 0.02 eV (0.9%), where the percentages are of those energies' mean size. ", "method": "Plane-wave PAW DFT in our DFT code. rev-vdW-DF2 made the structures and vibrations, from starts that learned potentials proposed, and r²SCAN+rVV10, optB88-vdW and RPBE are single points on those structures. optB88-vdW is close kin to rev-vdW-DF2, so their agreement shows little. RPBE has no dispersion, so it binds large fragments too weakly, to the slab and to each other. A star marks what is adsorbed. Energies are electronic, with no zero-point energy unless they say so. PET-MAD ran with D3 dispersion. The slab is Mo100, with its lowest 50 atoms held, in a cell of 1.75 nm² by 27.5 Å, with a dipole correction. Its k-mesh is 2×2 shifted for structures and 3×3 for energies, which are extrapolated from a Gaussian smearing of 0.2 eV. Each energy had a search for lower electronic states. rev-vdW-DF2's also tested for a magnet, and the other methods have spin only where it found one. In a bond or a structure the slab's atoms are marked (s) and the layer's (l), and z is from the slab's highest atom under the layer alone. Atoms count as bonded within 1.22 times the sum of their covalent radii plus 0.1 Å, and hollows of different stacking aren't told apart. Wavenumbers are with the slab held still, so by the reduced mass the stretch of a bond to one of its atoms is too low, by up to about half where that atom is much the lighter. The layer is held still too, so the stretch of a heavy atom's bond to one of its light atoms can be several times too low. The layer's copies are spectators, and whatever the equation names is added to them. Every structure has that same count, which stay whole on the slab but are arranged anew, and its energy is taken against the layer alone, as its own search arranged it, which needn't be the lowest way. What is added can squeeze the spectators into the rest of a small cell, which can cost more than on a wide face at this coverage. Only a metal atom that is added, bare or in a complex, may bond to spectators, and not if one of its ligands is their like. Any other bond to one counts as another species, and so as another step. Whether such a layer would form, or last at a process's temperature, isn't tested here. Each reactant and product is at its lowest found, in a cell of its own with the whole layer. But MoCp2Cl2* was sought by landing the free molecule, so a lower form may lie behind a barrier. A path may pass through such a form, and the values still count from the given one.", "the_layer_alone_in_rev-vdW-DF2": {"copies_by_their_bonds": {"H to 3 Mo": 20}}, "search": "The learned potential PET-MAD began 36 scans and 80 guesses with the bonds half made, and refined the lowest. DFT tried 2 of its lowest paths, and a lower one may exist. Moves between sites, of the spectators too, are taken to be faster than the step.", "known_errors": ["Against 15 barriers of small molecules on Ru, Rh, Ir and NiAl, derived from measurements (three are those of functionals that match molecular beams, one of them RPBE), the mean absolute error was 0.41 eV (46% of the mean size) in rev-vdW-DF2, 0.50 (55%) in r²SCAN+rVV10, 0.35 (39%) in optB88-vdW and 0.16 (18%) in RPBE. On average rev-vdW-DF2 put the 7 from the gas 0.56 eV (77%) too low, the 5 splittings on the surface 0.29 eV (31%) too low and the 3 recombinations 0.28 eV (22%) too high. In rev-vdW-DF2, 29 differences between them of over 0.2 eV (0.87 on average) were 58% off, and 86% had the right sign. So rev-vdW-DF2 missed our pass mark (0.2 eV and 25%, with differences under 50% off and 85% right in sign). RPBE met it. Trends between faces are barely tested. No measured case had a halogen, a precursor or a large ligand, or was on Mo or a silicide.", "In all 26 whole reactions that were checked against tabulated enthalpies (of metal halides, carbonyls and RuO₄), all four methods put the way from the gaseous precursor to the film too far uphill, by a mean 1.6 to 1.9 eV a molecule (47% to 57% of the mean size). Their spread doesn't show this error, and how it's shared among the steps is unknown.", "That check is of clean faces. Among spectators only two values were checked, water's binding among O on Ru and CO's barrier to burning among O on Rh (with 0.44 of a layer, against the measured 0.5), and the mean absolute error was 0.18 eV (20% of the mean size) in rev-vdW-DF2, 0.33 (37%) in r²SCAN+rVV10, 0.18 (21%) in optB88-vdW and 0.27 (30%) in RPBE. These are too few for a pass.", "A lower arrangement may exist. A fragment that is no step's reactant has seldom had such a start.", "It found one for 1 of the 2 that had none.", "In 14 random cases with no spin in the narrower cells, VASP's r²SCAN+rVV10 gave the saddles' heights over their two ends within 0.008 eV of this program's on average (1.0% of their mean size), and 0.04 eV at worst."], "outcome": "On the lowest proposed path DFT couldn't converge this step's saddle, so the barrier is only an estimate, which may be too high or too low. The top is no stationary point: DFT relaxed it with its reacting coordinates held where PET-MAD's path was highest, and with springs on any other bond within the adsorbate that was about to part. Its distances from the slab were held too, as a first relaxation slid away from that point or was otherwise unsound. ", "in_rev-vdW-DF2": {"apart": {"MoCp2Cl2*": "Cl to 2 Mo (×2)", "H*": "H to 3 Mo"}, "at_the_top": {"bonds_to_the_slab_Å": {"Mo1–Mo(s)": [3.19, 3.33], "H9–Mo(s)": [2.04], "Cl22–Mo(s)": [2.56, 2.59], "Cl23–Mo(s)": [2.5], "H24–Mo(s)": [1.87, 1.89, 1.9]}, "own_bonds_Å": {"Mo1–C2": 2.49, "Mo1–C4": 2.55, "C2–C4": 1.44, "Mo1–C6": 2.38, "C4–C6": 1.4, "Mo1–C8": 2.22, "C6–C8": 1.45, "Mo1–C10": 2.3, "C2–C10": 1.42, "C8–C10": 1.43, "Mo1–C12": 2.42, "Mo1–C14": 2.47, "C12–C14": 1.43, "Mo1–C16": 2.38, "C14–C16": 1.4, "Mo1–C18": 2.3, "C16–C18": 1.43, "Mo1–C20": 2.31, "C12–C20": 1.42, "C18–C20": 1.42, "Mo1–Cl22": 2.42}, "bader_charge_e": -0.87, "bader_charges_e": {"Mo1": 1.1, "C2": -0.09, "C4": -0.06, "C6": -0.11, "C8": -0.19, "C10": -0.14, "C12": -0.14, "C14": -0.11, "C16": -0.11, "C18": -0.12, "C20": -0.13, "Cl22": -0.59, "Cl23": -0.55}, "work_function_eV": {"the_layer_alone": 4.84, "with_it": 3.53}, "wavenumbers_cm-1": "105i 59i 28i 34 48 62 87 95 109 116 153 170 204 217 225 240 282 293 313 326 346 502 547 556 571 601 744 781 791 795 810 816 819 821 841 865 878 883 905 910 918 986 988 1016 1033 1043 1051 1058 1107 1116 1125 1188 1213 1246 1302 1338 1364 1374 1381 1405 1430 1436 2991 3083 3084 3125 3126 3137 3145 3148 3162 3171", "to_the_nearest_spectators_Å": ["H24–H(l) 1.91", "H13–H(l) 1.93", "H9–H(l) 2.10"], "structure_Å": "Mo1 0.00 0.00 3.10; C2 2.04 -0.10 4.53; H3 2.36 0.75 5.13; C4 1.24 -1.19 4.99; H5 0.85 -1.33 5.99; C6 0.97 -2.02 3.89; H7 0.40 -2.95 3.90; C8 1.63 -1.46 2.73; H9 1.95 -2.13 1.93; C10 2.29 -0.25 3.13; H11 2.97 0.36 2.54; C12 -1.99 1.35 3.33; H13 -2.85 1.25 2.67; C14 -0.93 2.29 3.17; H15 -0.85 3.05 2.40; C16 -0.02 2.10 4.22; H17 0.90 2.66 4.37; C18 -0.54 1.07 5.06; H19 -0.12 0.76 6.02; C20 -1.75 0.58 4.49; H21 -2.41 -0.18 4.91; Cl22 -1.55 -1.60 2.17; Cl23 2.48 3.07 2.40; H24 1.75 3.59 0.78; Mo(s) -1.34 0.02 0.21; Mo(s) 1.19 0.05 0.00; Mo(s) 2.14 -2.50 -0.07; Mo(s) -0.60 -2.58 -0.04; Mo(s) 3.16 2.55 0.05; Mo(s) 0.40 2.57 -0.05; Mo(s) 2.19 5.24 0.01; H(l) 0.80 5.16 1.33; H(l) -3.80 1.66 1.03; H(l) 0.65 -3.52 1.03"}}, "notes": ["MoCp2Cl2* is bound differently on the clean face (Mo to 1 Mo; C to 2 Mo (×2); C to 1 Mo (×3); H to 1 Mo; Cl to 2 Mo; Cl to 1 Mo), so the two faces' values are of unlike states.", "Some of the clean face's values are from a cell of another width.", "The clean face's top is no saddle.", "The two faces' tops are bound in unlike ways, so their difference includes a change of path."], "doubts": ["Some of these results are doubtful; see the notes after them."], "notes_on_the_results": {"doubts": ["In rev-vdW-DF2 1 of 6 starts of MoCp2Cl2* didn't stay as they were. The lowest of those became MoH(cyclo[CCHCHCHCH])CpCl2*, 0.47 eV below the given state, which may be short-lived.", "In rev-vdW-DF2 1 of 5 starts of MoCp2Cl2* on the clean face didn't stay as they were.", "On PET-MAD 28 of 64 starts of MoCp2Cl2* on the clean face broke up, so it may split as it lands. Its state is only the lowest that stayed whole."]}, "run_times": ["a search for a fragment's layers with the learned potential PET-MAD (142 atoms): 2,122 s on 16 vCPUs (AMD EPYC).", "anneals by molecular dynamics, and relaxations with a learned potential, and not DFT (120 atoms): 104 s on one shared H100.", "relaxations with a learned potential, and not DFT (120 atoms): 1 s on one shared H100.", "rev-vdW-DF2 relaxation of a slab in our DFT code, 4 runs (120 atoms): 72 to 83 s each on 16 vCPUs (AMD EPYC).", "rev-vdW-DF2 single point on a slab in our DFT code, with a search for lower electronic states, 3 runs (120 atoms): 57 to 734 s each on 16 vCPUs (AMD EPYC).", "a search for a fragment's poses with the learned potential PET-MAD (123 atoms): 696 s on 16 vCPUs (AMD EPYC).", "a search for a step's saddles with the learned potential PET-MAD, 2 runs (124 to 144 atoms): 4,035 to 5,789 s each on 16 vCPUs (AMD EPYC).", "a search for a fragment's poses among spectators with the learned potential PET-MAD (143 atoms): 732 s on 16 vCPUs (Intel Xeon).", "rev-vdW-DF2 search for a saddle and its ends in our DFT code, with the learned potential PET-MAD choosing the steps (144 atoms): 28,263 s on 16 vCPUs (Intel Xeon).", "r²SCAN+rVV10 single point on a slab in our DFT code, with a search for lower electronic states, 2 runs (120 to 144 atoms): 262 to 811 s each on 16 vCPUs (AMD EPYC, Intel Xeon).", "optB88-vdW single point on a slab in our DFT code, with a search for lower electronic states, 2 runs (120 to 144 atoms): 132 to 213 s each on 16 vCPUs (AMD EPYC, Intel Xeon).", "RPBE single point on a slab in our DFT code, with a search for lower electronic states, 2 runs (120 to 144 atoms): 77 to 159 s each on 16 vCPUs (AMD EPYC, Intel Xeon).", "rev-vdW-DF2 relaxation of a held top in our DFT code, with the learned potential PET-MAD choosing the steps (144 atoms): 951 s on 16 vCPUs (Intel Xeon).", "a run of our DFT code that needed more memory (144 atoms): 439 s on 16 vCPUs (Intel Xeon).", "rev-vdW-DF2 single point on a slab in our DFT code, with a search for lower electronic states (144 atoms): 700 s on 32 vCPUs (Intel Xeon).", "rev-vdW-DF2 force constants of an adsorbate by finite differences in our DFT code, 4 runs (144 atoms): 1,487 to 2,673 s each on 16 vCPUs (AMD EPYC, Intel Xeon)."]}